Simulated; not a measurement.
{"formula": "LiLaSe2", "space_group": "R-3m", "property": "effective masses", "method": {"name": "r²SCAN+rVV10 without spin–orbit coupling or phonons, as the bare bands' conductivity masses, averaged over each edge's carriers at 300 K", "program": "The DFT code and BoltzTraP2 26.3.1", "known_error": "In our tests against HSE06 with spin–orbit coupling, r²SCAN's mean masses were 8% off for the electrons of 12 semiconductors and 13% off for the holes of nine, which were mostly too light."}, "notes": ["A carrier's mass is the harmonic mean over directions.", "The distance to the next band is the least at one k-point, among the states within 0.1 eV of the edge.", "Coordinates of k are in the reciprocal axes of the conventional cell.", "The remaining notes are on the crystal's structure and ground state.", "The gap in r²SCAN+rVV10 is typically 20 to 30% too narrow, by our tests."], "caution": "The crystal's structure or ground state is in some doubt; see the notes after the results.", "values": {"electron_mass_mₑ": 0.52, "electron_masses_by_direction_mₑ": {"in the ab plane": 0.54, "along c": 0.48}, "electron_density_of_states_mass_mₑ": 1.3, "effective_density_of_conduction_states_at_300_K_per_cm3": 3.6e+19, "conduction_bottom_at": "zone-boundary point k = (0, 0.5, 1)", "distance_to_the_next_conduction_band_eV": 1.23, "hole_mass_mₑ": 0.97, "hole_masses_by_direction_mₑ": {"in the ab plane": 2.1, "along c": 0.47}, "hole_density_of_states_mass_mₑ": 2.0, "effective_density_of_valence_states_at_300_K_per_cm3": 7.1e+19, "valence_top_at": "Γ", "distance_to_the_next_valence_band_eV": 0.24}, "structure": {"cell": {"a": 4.285, "c": 19.367}, "sites": [["Li", "3a", 0, 0, 0], ["La", "3b", 0, 0, 0.5], ["Se", "6c", 0, 0, 0.2539]], "relaxed_in": "r²SCAN+rVV10", "starting_structure": "a calculated one, made by putting other elements into a structure from the Materials Project or the Crystallography Open Database and relaxing it with the learned potential PET-OMat"}, "ground_state": {"method": "r²SCAN+rVV10", "program": "dft", "energy_above_hull_meV_per_atom": 42, "magnetic_order": "none"}, "notes_on_the_results": {"notes": ["The remaining notes are on the crystal's structure and ground state.", "Learned potentials relaxed some other structures of this formula and put them higher, and DFT didn't calculate them, so one may still be lower."]}, "run_times": {"this_property": ["r²SCAN+rVV10 single point with band energies, 6 runs (4 atoms, 108 k-points): from 5 s (bands at 58 k-points) to 12 s (bands at 320 k-points) on 4 vCPUs, summing to 57 s.", "BoltzTraP2, band interpolation and Boltzmann transport (4 atoms, 4 bands, 743 irreducible k-points): 41 s on 4 vCPUs (AMD EPYC).", "Together these used 6.5 vCPU-minutes."]}}